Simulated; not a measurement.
{"formula": "SrAg9Zn2", "space_group": "I4_1/amd", "property": "plasma frequency and Fermi velocity", "method": {"name": "r²SCAN", "program": "The DFT code and BoltzTraP2 26.3.1", "known_error": "In our tests on 28 metals, its plasma frequencies missed the measured ones by 13% in the median and were mostly too high, most of all in the magnets Fe and FeSn, at 1.7 and 2.6 times the measured."}, "notes": ["BoltzTraP2 interpolated the bands from 2376 irreducible k-points. The sums over the Fermi surface are at 300 K, without spin–orbit coupling. The plasma frequency is Drude's, unscreened. All electrons are taken to have one mean free path λ, which isn't calculated. Correlations that make electrons heavier are left out."], "structure": {"origin_choice": 2, "cell": {"a": 11.225, "c": 7.223}, "sites": [["Sr", "4a", 0, 0.75, 0.125], ["Ag", "4b", 0, 0.25, 0.375], ["Ag", "32i", 0.1221, 0.0472, 0.1855], ["Zn", "8d", 0, 0, 0.5]], "relaxed_in": "r²SCAN", "starting_structure": "a calculated one from the Alexandria database"}, "values": {"plasma_frequency_eV": 4.41, "rms_fermi_velocity_1e5_m_per_s": 7.38, "resistivity_times_mean_free_path_1e-16_ohm_m2": 20.2, "lowest_plasma_frequency_eV": 4.16, "highest_plasma_frequency_eV": 4.88, "resistivity_times_mean_free_path_along_best_axis_1e-16_ohm_m2": 17.3, "resistivity_times_mean_free_path_along_worst_axis_1e-16_ohm_m2": 22.1}, "ground_state": {"method": "r²SCAN", "program": "dft", "energy_above_hull_meV_per_atom": 11, "magnetic_order": "none"}, "notes_on_the_results": {"notes": ["The plasma frequency is 4.16 eV in the ab plane and 4.88 along c, with a root mean square of 4.41. On their own k-mesh, these sums have 0.26 states per eV and atom at the Fermi level.", "The resistivity times λ is 22.1 × 10⁻¹⁶ Ω m² in the ab plane and 17.3 along c, with a harmonic mean of 20.2."]}, "run_times": {"this_property": ["r²SCAN single point with band energies, 17 runs (24 atoms, 96 k-points): from 19 s (bands at 29 k-points) to 4.4 min (bands at 320 k-points) on 16 vCPUs, summing to 28 min.", "BoltzTraP2, band interpolation and Boltzmann transport, 6 runs (24 atoms, 10 bands): from 4 s (29 irreducible k-points) to 40 s (2,376 irreducible k-points) on 4 vCPUs (AMD EPYC), summing to 72 s.", "Together these used 7.5 vCPU-hours."]}}